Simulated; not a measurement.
{"title": "H* + H* → H₂(g), at neighbouring atoms of two dimers in one row (Si–H and Si–H) on Si(001)-2×1, with one As atom just under the site", "sort": "recombinative desorption", "process": "epitaxy on Si from the vapour, or its doping, pretreatment or contamination", "equation": "H* + H* → H₂(g)", "surface": "Si(001)-2×1, with one As atom just under the site: rows of dimers, eight to a cell. It is clean but for the reacting site. The site is neighbouring atoms of two dimers in one row (Si and Si), which each bear H. In the equation, * marks a group on the surface.", "series": [{"series": "recombinative desorption, as a guest atom changes (reaction: H* + H* → H₂(g); crystal: Si; face: (001)-2×1; cover of the other sites: none; at neighbouring atoms of two dimers in one row (Si–H and Si–H))", "what_changes": "a guest atom", "here": "with one As atom just under the site"}, {"series": "recombinative desorption, as the site changes (reaction: H* + H* → H₂(g); crystal: Si; face: (001)-2×1; cover of the other sites: none; a guest atom: with one As atom just under the site)", "what_changes": "the site", "here": "at neighbouring atoms of two dimers in one row (Si–H and Si–H)"}, {"series": "recombinative desorption, as the reaction changes (crystal: Si; face: (001)-2×1; cover of the other sites: none; site: neighbouring atoms of two dimers in one row; a guest atom: with one As atom just under the site)", "what_changes": "the reaction", "here": "H* + H* → H₂(g), at neighbouring atoms of two dimers in one row (Si–H and Si–H)"}, {"series": "recombinative desorption, as the cover of the other sites changes (reaction: H* + H* → H₂(g); crystal: Si; face: (001)-2×1; a guest atom: with one As atom just under the site; at neighbouring atoms of two dimers in one row (Si–H and Si–H))", "what_changes": "the cover of the other sites", "here": "none"}], "method": {"slab": "The slab has 7 atomic layers, and was built at the bulk's r²SCAN+rVV10 lattice constants. Its lowest two layers are held, as is the underside's ending of H. The top's reconstruction and cover were chosen, and weren't tested against others. For this record DFT relaxed all but the 64 held atoms of the slab's 146 (Si₁₁₁AsH₃₄), in a periodic cell of 15.37 by 15.37 Å at 90° (2.36 nm²) that is 22.5 Å high.", "dft": "Plane-wave PAW DFT in our DFT code, with a cutoff of 510 eV (around which the plane waves fade out), the single k-point (0.25, 0.25), Gaussian smearing of 0.02 eV and a dipole correction. Each gas is one molecule in a box, at the same cutoff. Structures were converged on r²SCAN+rVV10's own forces, to 0.03 eV/Å unless a doubt says otherwise, by our optimiser, in which a learned potential only chooses the next point. Each energy is then a single point with a search for lower electronic states, magnetic ones included. The values in HSE06-D3(BJ), rev-vdW-DF2 and RPBE are such single points on r²SCAN+rVV10's structures, and not those methods' own minima or saddles. RPBE has no dispersion term, so can put a state that dispersion binds, as it does a large adsorbed molecule, far too high.", "search": "Paths were searched with the potential PET-MAD (PET-MAD-S 1.6, learned from r²SCAN without spin), with D3(BJ) added. From 1 choice of reacting atoms it relaxed 95 poses with the bonds half made, tried to climb from 1 of them to saddles, and drove the bonds from 10 other starts, and found 11 paths, repeats included. One of the lowest paths was then tried in DFT. Each saddle has a negative curvature in DFT, and was followed down on both sides. A lower path, or another reaction altogether, may exist.", "zero_point_terms": "They are harmonic, from the vibrations of 9 atoms at and around the reacting bonds, with all the others held. Each is for r²SCAN+rVV10's own states, and needn't suit a method whose value is between others."}, "known_errors": ["This sort of step missed our check against measurements. Against 6 measured barriers to the desorption of H₂ from Si, Ge and diamond, and of HCl and HBr from Ge, with zero-point terms added and the lowest of our mechanisms for each, r²SCAN+rVV10 was off by 0.33 eV on average (15% of their mean size), and too high in 4. On the same structures the error was 0.34 eV (15%) in HSE06-D3(BJ), 0.43 eV (19%) in rev-vdW-DF2, 0.49 eV (21%) in RPBE. Of 8 differences over 0.3 eV between those cases, r²SCAN+rVV10 had the right sign in 8, and was off by 0.63 eV (39%) on average. Most of the references rest on desorption peaks with an assumed prefactor, and are uncertain by about 15%. The largest misses, on diamond, are each for one mechanism. ", "In 94 random steps of this kind, a second search with two to four times the tries found a path more than 0.1 eV lower, or one with no barrier, in 6, where barriers averaged 1.0 eV. Six slower ones hadn't ended, and neither search can find a mechanism that wasn't among its routes.", "On our structures, mostly of non-metals, VASP's single points repeated 133 of r²SCAN+rVV10's barriers to 0.008 eV on average (1% of their mean size), and 159 reaction energies to 0.012 eV (1%). A finer k-mesh moved such values by under 0.01 eV on average (under 1%), and by 0.17 eV at most.", "Energies are electronic ones, extrapolated to no smearing, with no zero-point, thermal or entropy terms and no spin–orbit coupling. They hold for this slab and coverage, and the slab's size wasn't varied for this case."], "doubts": ["Some of these results are doubtful; see the notes after them."], "reacting_bonds": {"site_and_mechanism": "the two groups join and leave", "bonds_to_form": ["H145–H146"], "bonds_to_break": ["Si11–H145", "Si15–H146"]}, "outcome": "One saddle was found on the path.", "values": [{"quantity": "barrier", "definition": "The energy of the saddle less that of the surface before the step. The path itself starts 0.04 eV above the latter, and no barrier between those two was calculated.", "eV": {"r²SCAN+rVV10": 2.36, "HSE06-D3(BJ)": 2.38, "rev-vdW-DF2": 2.3, "RPBE": 2.35}, "agreement": "The slab's 3 methods with dispersion span 0.08 eV, or 3% of r²SCAN+rVV10's value.", "zero_point_term_to_add_eV": {"r²SCAN+rVV10": -0.09}}, {"quantity": "reverse barrier", "definition": "The energy of the saddle less that of the path's end.", "eV": {"r²SCAN+rVV10": 0.13, "HSE06-D3(BJ)": 0.14, "rev-vdW-DF2": 0.04, "RPBE": 0.14}, "agreement": "The slab's 3 methods with dispersion span 0.10 eV, or 77% of r²SCAN+rVV10's value.", "zero_point_term_to_add_eV": {"r²SCAN+rVV10": 0.02}}, {"quantity": "reaction energy", "definition": "The energy of the products apart less that of the surface before the step. It's negative where the step releases energy. The surface after is the lowest of 3 relaxed forms.", "eV": {"r²SCAN+rVV10": 2.04, "HSE06-D3(BJ)": 2.03, "rev-vdW-DF2": 1.72, "RPBE": 1.6}, "agreement": "The slab's 3 methods with dispersion agree on the sign, and span 0.32 eV, or 16% of r²SCAN+rVV10's value. RPBE, without dispersion, has the same sign as r²SCAN+rVV10.", "zero_point_term_to_add_eV": {"r²SCAN+rVV10": -0.16}}, {"quantity": "reaction energy before anything leaves", "definition": "The energy of the path's end less that of the surface before the step.", "eV": {"r²SCAN+rVV10": 2.23, "HSE06-D3(BJ)": 2.24, "rev-vdW-DF2": 2.26, "RPBE": 2.21}, "agreement": "The slab's 3 methods with dispersion agree on the sign, and span 0.03 eV, or 1% of r²SCAN+rVV10's value. RPBE, without dispersion, has the same sign as r²SCAN+rVV10.", "zero_point_term_to_add_eV": {"r²SCAN+rVV10": -0.11}}, {"quantity": "desorption energy of what leaves", "definition": "The energy of the products apart less that of the path's end. It includes the surface's relaxation afterwards, and no barrier to it was searched for.", "eV": {"r²SCAN+rVV10": -0.19, "HSE06-D3(BJ)": -0.21}, "zero_point_term_to_add_eV": {"r²SCAN+rVV10": -0.05}}], "rate_constants": {"about": "log₁₀ of rates in s⁻¹ over one saddle at one site, by harmonic transition-state theory. Each takes its method's energies, and r²SCAN+rVV10's quantum vibrations of the atoms that the zero-point terms cover, with those under 50 cm⁻¹ raised to that. The spread is that of the methods with dispersion. It isn't the whole error, since tunnelling, other paths, anharmonic motion and the other atoms' entropy are left out. None is given where a barrier is too low for the theory, or from a molecule that the method binds by under 3kT. They haven't been checked against measurements, and aren't rates of growth or etching.", "tables": [{"of": "From the surface before the step over the saddle.", "rates": [{"celsius": 400, "log10_per_second": {"r²SCAN+rVV10": -3.4, "HSE06-D3(BJ)": -3.6, "rev-vdW-DF2": -3.0, "RPBE": -3.4}, "spread_in_decades": 0.6}, {"celsius": 600, "log10_per_second": {"r²SCAN+rVV10": 0.6, "HSE06-D3(BJ)": 0.5, "rev-vdW-DF2": 0.9, "RPBE": 0.6}, "spread_in_decades": 0.4}, {"celsius": 800, "log10_per_second": {"r²SCAN+rVV10": 3.1, "HSE06-D3(BJ)": 3.0, "rev-vdW-DF2": 3.4, "RPBE": 3.1}, "spread_in_decades": 0.4}, {"celsius": 1000, "log10_per_second": {"r²SCAN+rVV10": 4.8, "HSE06-D3(BJ)": 4.7, "rev-vdW-DF2": 5.1, "RPBE": 4.9}, "spread_in_decades": 0.4}]}]}, "notes": ["HSE06-D3(BJ)'s values are less sure, since the program warned of the surface before the step, the saddle, the path's end and the surface after the step (dispersion reference change, gap may close).", "rev-vdW-DF2's values are less sure, since the program warned of the saddle (changed order).", "RPBE's values are less sure, since the program warned of the saddle (changed order)."], "states": {"about": "All of these are r²SCAN+rVV10's, unless a key names another method. An atom's number is its place in the cell, and a bonded neighbour is any atom within about 1.3 times the sum of the covalent radii, which at a saddle can be a mere contact. Energies count from the surface before the step, with any arriving gas far away. An imaginary wavenumber is from DFT's curvature along a direction that the optimiser's model gave, so its size is a lower limit. Stiff vibrations are the harmonic ones above 1300 cm⁻¹, of the atoms around the reacting bonds alone. Bader's charges are left out where their basins were doubtful, and on a slab with covalent bonds between like atoms, where their signs can mislead. Löwdin's are on another scale, and are too positive by the electrons that their orbitals miss, as their mean shows. Atoms' moments are Hirshfeld's. A slab's gap and edges are those of the whole thin slab at its k-points, surface states and underside included, so they aren't the material's own. Those points omit Γ, so they can overstate even the slab's gap, and serve only to compare states. Where a molecule has no bound empty level, its LUMO is a state of its box. The dipole is the whole cell's, and is positive where its positive end is on top.", "in_order": [{"state": "the surface before the step", "is": "a minimum", "energy_eV": 0.0, "lengths_Å": {"H145–H146": 4.01, "Si11–H145": 1.49, "Si15–H146": 1.49}, "stiff_vibrations_per_cm": [2159, 2169], "bonded_neighbours_Å": {"Si11": "H145 1.49, Si27 2.37, Si12 2.43, As23 2.42", "Si15": "H146 1.49, Si31 2.36, Si27 2.37, Si16 2.39", "H145": "Si11 1.49", "H146": "Si15 1.49"}, "loewdin_charges_e": {"Si11": 0.24, "Si15": 0.17, "H145": -0.04, "H146": -0.04, "mean of all atoms": 0.04}, "moments_muB": {"cell": 1.0, "Si16": 0.57}, "gap_eV": {"r²SCAN+rVV10": 0.38, "HSE06-D3(BJ)": 0.71}, "band_edges_from_the_vacuum_eV": {"r²SCAN+rVV10": {"highest_filled": -5.11, "lowest_empty": -4.74}, "HSE06-D3(BJ)": {"highest_filled": -5.25, "lowest_empty": -4.53}}, "dipole_e_Å": -0.36}, {"state": "the path's start", "is": "a minimum", "energy_eV": 0.04, "lengths_Å": {"H145–H146": 4.0, "Si11–H145": 1.49, "Si15–H146": 1.49}}, {"state": "the saddle", "is": "a saddle", "energy_eV": 2.36, "lengths_Å": {"H145–H146": 0.81, "Si11–H145": 2.2, "Si15–H146": 2.22}, "angles_deg": {"Si11–H145–H146": 129, "Si15–H146–H145": 132}, "imaginary_wavenumber_per_cm": 213, "stiff_vibrations_per_cm": [3013], "bonded_neighbours_Å": {"Si11": "Si27 2.34, Si12 2.38, As23 2.43", "Si15": "Si27 2.32, Si16 2.35, Si31 2.35", "H145": "H146 0.81", "H146": "H145 0.81"}, "loewdin_charges_e": {"Si11": 0.06, "Si15": 0.07, "H145": 0.03, "H146": 0.01, "mean of all atoms": 0.04}, "moments_muB": {"cell": 1.0, "Si8": 0.54, "Si12": -0.52, "Si16": 0.52, "Si11": 0.18}, "gap_eV": {"r²SCAN+rVV10": 0.35, "HSE06-D3(BJ)": 0.65}, "dipole_e_Å": -0.31}, {"state": "the path's end", "is": "a minimum", "energy_eV": 2.23, "lengths_Å": {"H145–H146": 0.74, "Si11–H145": 3.25, "Si15–H146": 3.29}, "stiff_vibrations_per_cm": [4370], "bonded_neighbours_Å": {"Si11": "Si12 2.33, Si27 2.34, As23 2.39", "Si15": "Si16 2.32, Si31 2.33, Si27 2.34", "H145": "H146 0.74", "H146": "H145 0.74"}, "loewdin_charges_e": {"Si11": 0.09, "Si15": 0.03, "H145": 0.04, "H146": 0.04, "mean of all atoms": 0.04}, "moments_muB": {"cell": 1.0, "Si8": 0.55, "Si16": 0.48, "Si11": 0.47, "Si12": -0.46}, "gap_eV": {"r²SCAN+rVV10": 0.36, "HSE06-D3(BJ)": 0.67}, "dipole_e_Å": -0.31}, {"state": "the surface after the step", "is": "a minimum", "bonded_neighbours_Å": {"Si11": "Si12 2.37, Si27 2.41, As23 2.50", "Si15": "Si27 2.32, Si31 2.32, Si16 2.33"}, "loewdin_charges_e": {"Si11": -0.08, "Si15": 0.21, "mean of all atoms": 0.04}, "moments_muB": {"cell": 1.0, "Si12": 0.24, "Si7": 0.12, "Si15": 0.11}, "gap_eV": {"r²SCAN+rVV10": 0.23, "HSE06-D3(BJ)": 0.38}, "band_edges_from_the_vacuum_eV": {"r²SCAN+rVV10": {"highest_filled": -4.98, "lowest_empty": -4.75}, "HSE06-D3(BJ)": {"highest_filled": -4.93, "lowest_empty": -4.55}}, "dipole_e_Å": -0.38}, {"state": "the leaving gas", "is": "a molecule of H₂", "lengths_Å": {"H145–H146": 0.74}, "stiff_vibrations_per_cm": [4430], "bonded_neighbours_Å": {"H145": "H146 0.74", "H146": "H145 0.74"}, "loewdin_charges_e": {"H145": 0.04, "H146": 0.04, "mean of all atoms": 0.04}, "homo_lumo_gap_eV": {"r²SCAN+rVV10": 10.91, "HSE06-D3(BJ)": 11.49}}]}, "structures": {"about": "Positions in Å of the reacting groups and the atoms that hold them, with the vacuum along +z. The slab is periodic in its plane, so two bonded atoms may be printed a cell apart. The minima and saddles are r²SCAN+rVV10's.", "the path's start": "Si11 8.41 7.69 14.94; Si12 10.80 7.67 14.92; Si15 8.43 11.53 15.00; Si16 10.82 11.55 14.92; As23 7.81 5.69 13.75; Si27 7.78 9.62 13.76; Si31 7.79 13.43 13.76; H145 7.82 7.54 16.30; H146 7.89 11.53 16.39", "the saddle": "Si11 8.39 7.77 14.98; Si12 10.76 7.68 14.88; Si15 8.48 11.45 14.86; Si16 10.83 11.53 14.89; As23 7.82 5.73 13.79; Si27 7.77 9.59 13.67; Si31 7.77 13.44 13.81; H145 8.12 9.25 16.60; H146 8.16 10.06 16.56", "the path's end": "Si11 8.45 7.68 14.87; Si12 10.79 7.65 14.88; Si15 8.48 11.55 14.89; Si16 10.80 11.56 14.88; As23 7.82 5.67 13.75; Si27 7.76 9.62 13.78; Si31 7.79 13.47 13.76; H145 8.46 9.19 17.75; H146 8.51 9.94 17.76"}, "notes_on_the_results": {"doubts": ["In at least one state a bare dimer is flat, with opposed spins, where the clean face's are buckled. ", "The products apart lie below the path's end, so the surface or the molecule has rearranged, and the desorption energy is no plain binding energy.", "A lower electronic state turned up at the path's start, and was relaxed there. The path itself was followed in a higher one.", "The program warned of the electronic state or energy of the saddle (changed order)."]}, "run_times": ["relaxations with the learned potential PET-MAD and D3(BJ) (146 atoms): 95 s on 8 vCPUs (Intel Xeon).", "r²SCAN+rVV10 relaxation in our DFT code, with the learned potential PET-MAD choosing the steps, 10 runs (144 to 148 atoms): 278 to 938 s each on 16 vCPUs (AMD EPYC, Intel Xeon).", "r²SCAN+rVV10 single point in our DFT code, with a search for lower electronic states, 12 runs (144 to 146 atoms): 149 to 900 s each on 16 vCPUs (AMD EPYC, Intel Xeon).", "search for the step's paths with the learned potential PET-MAD and D3(BJ) (146 atoms): 1,184 s on 16 vCPUs (AMD EPYC).", "r²SCAN+rVV10 search for saddles and their ends in our DFT code, with the learned potential PET-MAD choosing the steps (146 atoms): 5,617 s on 16 vCPUs (Intel Xeon).", "r²SCAN+rVV10 relaxation of a molecule in our DFT code, with the learned potential PET-MAD choosing the steps (2 atoms): 16 s on 8 vCPUs (Intel Xeon).", "r²SCAN+rVV10 single point of a molecule in our DFT code, with a search for lower electronic states (2 atoms): 28 s on 8 vCPUs (Intel Xeon).", "rev-vdW-DF2 single point of a molecule in our DFT code, with a search for lower electronic states (2 atoms): 17 s on 8 vCPUs (AMD EPYC).", "RPBE single point of a molecule in our DFT code, with a search for lower electronic states (2 atoms): 11 s on 8 vCPUs (AMD EPYC).", "HSE06-D3(BJ) single point of a molecule in our DFT code, with a search for lower electronic states (2 atoms): 14 s on 8 vCPUs (AMD EPYC).", "rev-vdW-DF2 single point in our DFT code, with a search for lower electronic states (146 atoms): 133 s on 16 vCPUs (AMD EPYC).", "RPBE single point in our DFT code, with a search for lower electronic states (146 atoms): 124 s on 16 vCPUs (AMD EPYC).", "HSE06-D3(BJ) single point in our DFT code, with a search for lower electronic states (146 atoms): 29 s on one H200.", "rev-vdW-DF2 single points on 3 structures in our DFT code, with a search for lower electronic states (146 atoms): 809 s on 16 vCPUs (AMD EPYC).", "RPBE single points on 3 structures in our DFT code, with a search for lower electronic states (146 atoms): 1,168 s on 16 vCPUs (Intel Xeon).", "HSE06-D3(BJ) single points on 3 structures in our DFT code, with a search for lower electronic states (146 atoms): 70 s on one H200.", "r²SCAN+rVV10 force constants by finite differences in our DFT code, 4 runs (144 to 146 atoms): 1,139 to 2,032 s each on 16 vCPUs (AMD EPYC).", "r²SCAN+rVV10 force constants by finite differences in our DFT code (2 atoms): 34 s on 8 vCPUs (AMD EPYC)."]}